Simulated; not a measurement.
{"formula": "La3SbO7", "space_group": "Cmcm", "property": "electric field gradients and quadrupole couplings", "method": {"name": "r²SCAN", "program": "dft", "known_error": "In our tests on 74 crystals, 83 quadrupole couplings of various elements lay typically 10% from the measured ones, and within 25% four times in five, though small ones can be far off."}, "notes": ["The gradients are for atoms at rest. Vzz is the tensor's principal value of largest size. A coupling is the size of eQVzz/h, for the isotope's tabulated quadrupole moment Q (Stone, IAEA, INDC(NDS)-0833, 2021). A site's number counts its element's sites in the structure's order.", "Spin–orbit coupling is left out, which can move the gradients at and beside Sb. In our tests it moved some heavy elements' by next to nothing, and Bi's in Bi₂Se₃ by over half.", "The remaining notes are on the crystal's structure and ground state.", "A crystal with this formula and space group has been made, but this one began from another, predicted structure, and needn't have the same arrangement of atoms.", "The gap in r²SCAN is typically 20 to 30% too narrow, by our tests."], "caution": "Some of these results are doubtful; see the notes after them.", "values": {"sites": {"La1": {"Vzz_1e21_V_per_m2": -20.5, "asymmetry": 0.63, "isotope": "139La", "quadrupole_coupling_size_MHz": 102, "highest_NQR_line_MHz": 21.0}, "La2": {"Vzz_1e21_V_per_m2": -13.6, "asymmetry": 0.86, "isotope": "139La", "quadrupole_coupling_size_MHz": 67.9, "highest_NQR_line_MHz": 13.4}, "Sb": {"Vzz_1e21_V_per_m2": 13.3, "asymmetry": 0.29, "Vzz_axis": "along c", "isotope": "121Sb", "quadrupole_coupling_size_MHz": 175, "highest_NQR_line_MHz": 51.5}, "O1": {"Vzz_1e21_V_per_m2": 2.1, "asymmetry": 0.84, "isotope": "17O", "quadrupole_coupling_size_MHz": 1.3, "highest_NQR_line_MHz": 0.353}, "O2": {"Vzz_1e21_V_per_m2": 8.98, "asymmetry": 0.74, "isotope": "17O", "quadrupole_coupling_size_MHz": 5.56, "highest_NQR_line_MHz": 1.53}, "O3": {"Vzz_1e21_V_per_m2": -0.93, "asymmetry": 0.91, "isotope": "17O", "quadrupole_coupling_size_MHz": 0.577, "highest_NQR_line_MHz": 0.155}, "O4": {"Vzz_1e21_V_per_m2": 8.32, "asymmetry": 0.15, "isotope": "17O", "quadrupole_coupling_size_MHz": 5.15, "highest_NQR_line_MHz": 1.54}}}, "structure": {"cell": {"a": 7.762, "b": 11.089, "c": 7.835}, "sites": [["La", "4a", 0, 0, 0], ["La", "8g", 0.2357, 0.2648, 0.25], ["Sb", "4b", 0, 0.5, 0], ["O", "4c", 0, 0.1335, 0.25], ["O", "4c", 0, 0.4447, 0.25], ["O", "4c", 0, 0.8717, 0.25], ["O", "16h", 0.1873, 0.3791, 0.5266]], "relaxed_in": "r²SCAN", "starting_structure": "a calculated one from the Alexandria database"}, "ground_state": {"method": "r²SCAN", "program": "dft", "energy_above_hull_meV_per_atom": 5, "magnetic_order": "none"}, "notes_on_the_results": {"notes": ["By Löwdin's projections, Sb's p orbital along the axis of Vzz holds 0.58 electrons, and the two across it 0.60 each on average. These counts move charge from anions to cations, so they compare only between sites with like neighbours, and to about 0.03 electron. In our tests an imbalance of under 0.2 electron followed the gradient poorly.", "Where the asymmetry is near 1, Vzz's sign and axis say little.", "The remaining notes are on the crystal's structure and ground state.", "The crystal lies 5 meV per atom above another structure of this formula, one from the Materials Project in space group Cmcm too but with its atoms arranged differently."]}, "run_times": {"this_property": ["r²SCAN single point with electric field gradients (22 atoms, 128 k-points): 27 s on 4 vCPUs (AMD EPYC).", "r²SCAN single point (22 atoms, 128 k-points): 42 s on 4 vCPUs (AMD EPYC).", "Together these used 4.6 vCPU-minutes."]}}